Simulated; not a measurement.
{"formula": "YW2MoO8", "space_group": "P2/c", "property": "electric field gradients and quadrupole couplings", "method": {"name": "r²SCAN+U (U = 3 eV on W and 2.7 eV on Mo)", "program": "dft", "known_error": "In our tests on 74 crystals, none a known magnet or with a U, 83 quadrupole couplings lay typically 10% from the measured ones, but small ones can be far off, and in four salts with nearly degenerate d orbitals Fe's Mössbauer splittings were mostly 1.6 to 3 times too large."}, "notes": ["The gradients are for atoms at rest. Vzz is the tensor's principal value of largest size. A coupling is the size of eQVzz/h, for the isotope's tabulated quadrupole moment Q (Stone, IAEA, INDC(NDS)-0833, 2021). A site's number counts its element's sites in the structure's order.", "Spin–orbit coupling is left out, which can move the gradients at and beside W. In our tests it moved some heavy elements' by next to nothing, and Bi's in Bi₂Se₃ by over half.", "We haven't compared a gradient at W with measurement, so the known error doesn't cover it.", "The gradients are those of the magnetic state, whose order, uneven filling of the orbitals or slight distortion can give a site a gradient or an asymmetry that the structure's symmetry forbids. Where it makes a site's atoms differ, the largest is given. An NQR line leaves out the hyperfine field of that order, which would split it.", "The remaining notes are on the crystal's structure and ground state.", "The gap in r²SCAN+U may be too narrow, but a U on Mo or W can also open a gap in a crystal that is really a metal.", "The magnetic orders were compared without spin–orbit coupling, which is strong on W, and can change which is lowest.", "r²SCAN+U can choose the wrong magnetic order, or give one to a crystal that really has none."], "caution": "Some of these results are doubtful; see the notes after them.", "structure": {"cell": {"a": 5.288, "b": 5.681, "c": 10.953, "beta": 116.24}, "sites": [["Y", "2e", 0, 0.1771, 0.25], ["W", "4g", 0.2418, 0.3391, 0.9959], ["Mo", "2f", 0.5, 0.834, 0.25], ["O", "4g", 0.1699, 0.3991, 0.6131], ["O", "4g", 0.2487, 0.1208, 0.1239], ["O", "4g", 0.271, 0.1363, 0.8631], ["O", "4g", 0.3282, 0.3861, 0.4073]], "relaxed_in": "r²SCAN+U (U = 3 eV on W and 2.7 eV on Mo)", "starting_structure": "a calculated one from the Materials Project"}, "values": {"sites": {"Y": {"Vzz_1e21_V_per_m2": -9.56, "asymmetry": 0.62}, "W": {"Vzz_1e21_V_per_m2": -10.7, "asymmetry": 0.85}, "Mo": {"Vzz_1e21_V_per_m2": -9.22, "asymmetry": 0.31, "isotope": "95Mo", "quadrupole_coupling_size_MHz": 4.9, "highest_NQR_line_MHz": 1.44}, "O1": {"Vzz_1e21_V_per_m2": 3.34, "asymmetry": 0.96, "Vzz_axis": "at 23° to its shortest bond (to W)", "isotope": "17O", "quadrupole_coupling_size_MHz": 2.07, "highest_NQR_line_MHz": 0.551}, "O2": {"Vzz_1e21_V_per_m2": -3.04, "asymmetry": 0.97, "Vzz_axis": "at 77° to its shortest bond (to W)", "isotope": "17O", "quadrupole_coupling_size_MHz": 1.88, "highest_NQR_line_MHz": 0.5}, "O3": {"Vzz_1e21_V_per_m2": 4.69, "asymmetry": 0.9, "Vzz_axis": "at 21° to its shortest bond (to W)", "isotope": "17O", "quadrupole_coupling_size_MHz": 2.9, "highest_NQR_line_MHz": 0.78}, "O4": {"Vzz_1e21_V_per_m2": -3.97, "asymmetry": 0.97, "Vzz_axis": "at 83° to its shortest bond (to W)", "isotope": "17O", "quadrupole_coupling_size_MHz": 2.46, "highest_NQR_line_MHz": 0.654}}}, "ground_state": {"method": "r²SCAN+U", "program": "dft", "energy_above_hull_meV_per_atom": 63, "magnetic_order": "antiferromagnetic", "kind_of_order_is_decided_in_this_method": false}, "notes_on_the_results": {"notes": ["By Löwdin's projections, O1's p orbital along the axis of Vzz holds 1.62 electrons, and the two across it 1.70 each on average; O3's p orbital along the axis of Vzz holds 1.59 electrons, and the two across it 1.70 each on average; O4's p orbital along the axis of Vzz holds 1.74 electrons, and the two across it 1.64 each on average. These counts move charge from anions to cations, so they compare only between sites with like neighbours, and to about 0.03 electron. In our tests an imbalance of under 0.2 electron followed the gradient poorly.", "Where the asymmetry is near 1, Vzz's sign and axis say little.", "The remaining notes are on the crystal's structure and ground state.", "Learned potentials relaxed some other structures of this formula and put them higher, and DFT didn't calculate them, so one may still be lower.", "The electrons with a U may settle in several states, and this is the lowest that a search found in this cell.", "A U works against bonds between atoms of Mo or W, and favours moments in their place: in our tests with r²SCAN, it removed the pairs of MoO₂'s measured structure, and took the real La₂Mo₂O₇ from 9 to 67 meV per atom above the hull. Here such atoms have moments and lie near enough to bond, so those moments, the structure and any gap may be false, and the crystal may seem more stable than it is."]}, "run_times": {"this_property": ["r²SCAN+U single point with electric field gradients (48 atoms, 64 k-points, spin-polarised): 51 s on 16 vCPUs (AMD EPYC).", "r²SCAN+U single point (48 atoms, 64 k-points, spin-polarised): 73 s on 16 vCPUs (AMD EPYC).", "Together these used 33 vCPU-minutes."]}}